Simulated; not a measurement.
{"formula": "Ca3Pd4In7", "space_group": "C2/m", "property": "relaxed structure and formation energy", "method": {"name": "r²SCAN", "program": "dft", "known_error": "On alloys and other crystals with few anions or none in our tests, it missed measured formation enthalpies by 0.05 eV per atom and volumes by 1.5% on average. Its competing phases and elements may have used any of our builds. Put on one zero, their energies agreed within 0.13 meV per atom in nine of ten, but about one magnetic run in fifty ended in another state."}, "notes": ["A learned potential took the relaxation's first steps, and DFT finished it. No distortion of lower symmetry was looked for, except any that an order of spins or orbitals brings, so the crystal may be unstable against one.", "The hull is built from a list of measured and predicted phases of these elements, in the same method. Most of those were relaxed by a learned potential and then loosely by DFT, which in a few left the potential's cell as it was.", "In our tests the cohesive energies of 22 transition metals missed by 0.4 eV per atom on average, and a compound carries its elements' errors in proportion.", "The states at the Fermi level are averaged over about 0.1 eV.", "A label such as Ca1 counts that element's sites, in the structure's order.", "The formation energy is relative to fcc Ca, fcc Pd (ferromagnetic in r²SCAN, unlike the real metal; the moments lower that metal by about 10 meV per Pd atom) and tetragonal In.", "Our list of phases has no other structure of this formula, so none was compared."], "values": {"formation_energy_eV_per_atom": -0.651, "energy_above_hull_meV_per_atom": 44, "cohesive_energy_eV_per_atom": 3.47, "band_gap_eV": 0.0, "states_at_fermi_level_per_eV_per_atom": 0.36, "unenhanced_sommerfeld_coefficient_mJ_per_K2_per_mol_of_atoms": 0.85, "density_g_per_cm3": 7.12, "volume_Å3_per_atom": 22.48, "magnetic_order": "none", "dimensions_of_bonding": 3, "is_polar": false, "nearest_neighbours_Å": {"Pd–In": 2.7, "Ca–Pd": 3.17}, "neighbours": {"Ca1": "6 Pd (2 at 3.17 and 4 at 3.49 Å) and 10 In (6 at 3.61 and 4 at 3.68 Å)", "Ca2": "4 Pd (2 at 3.19 and 2 at 3.20 Å) and 10 In at 3.26 to 3.62 Å", "Pd1": "6 In (2 at 2.79, 1 at 2.80 and 3 at 2.82 Å) and 3 Ca (1 at 3.17 and 2 at 3.20 Å)", "Pd2": "5 In (1 at 2.70, 3 at 2.71 and 1 at 2.80 Å) and 4 Ca (2 at 3.19 and 2 at 3.49 Å)", "In1": "2 Pd at 2.82 Å, 6 In (2 at 3.09 and 4 at 3.14 Å) and 4 Ca at 3.53 Å [cuboctahedron]", "In2": "3 Pd (2 at 2.71 and 1 at 2.80 Å), 5 In (1 at 3.09, 2 at 3.14 and 2 at 3.40 Å) and 4 Ca (1 at 3.31, 2 at 3.35 and 1 at 3.61 Å)", "In3": "4 Pd (1 at 2.70, 2 at 2.79 and 1 at 2.80 Å), 1 In at 2.99 Å and 5 Ca (2 at 3.26, 1 at 3.37 and 2 at 3.68 Å) [2 more In at 3.40 Å]", "In4": "3 Pd (1 at 2.71 and 2 at 2.82 Å), 5 In (1 at 2.99 and 4 at 3.14 Å) and 4 Ca (1 at 3.33, 2 at 3.61 and 1 at 3.62 Å)"}, "lowest_mixture_of_other_formulas": [{"formula": "CaPdIn2", "space_group": "Cmcm", "share_of_atoms": 0.809, "formation_energy_eV_per_atom": -0.715, "structure_is_from": "the Materials Project"}, {"formula": "Pd2In3", "space_group": "P-3m1", "share_of_atoms": 0.119, "formation_energy_eV_per_atom": -0.556, "structure_is_from": "the Materials Project"}, {"formula": "CaPd3In2", "space_group": "P6mm", "share_of_atoms": 0.071, "formation_energy_eV_per_atom": -0.715, "structure_is_from": "our own calculations"}], "energy_above_that_mixture_meV_per_atom": 44}, "structure": {"cell": {"a": 16.575, "b": 4.508, "c": 9.999, "beta": 122.63}, "sites": [["Ca", "2a", 0, 0, 0], ["Ca", "4i", 0.3069, 0, 0.2997], ["Pd", "4i", 0.1177, 0, 0.8345], ["Pd", "4i", 0.3349, 0, 0.719], ["In", "2c", 0, 0, 0.5], ["In", "4i", 0.159, 0, 0.4265], ["In", "4i", 0.316, 0, 0.9709], ["In", "4i", 0.4971, 0, 0.7155]], "relaxed_in": "r²SCAN", "before_relaxation": {"source": "a calculated one from the Alexandria database", "space_group": "C2/m", "cell": {"a": 16.723, "b": 4.552, "c": 10.067, "beta": 122.64}, "sites": [["Ca", "2a", 0, 0, 0], ["Ca", "4i", 0.3067, 0, 0.299], ["Pd", "4i", 0.1174, 0, 0.8344], ["Pd", "4i", 0.3358, 0, 0.7215], ["In", "2c", 0, 0, 0.5], ["In", "4i", 0.1605, 0, 0.4274], ["In", "4i", 0.3157, 0, 0.9709], ["In", "4i", 0.497, 0, 0.7145]]}}, "notes_on_the_results": {"notes": ["No lower state came from starting with parallel or opposed spins."]}, "run_times": {"relaxation_and_ground_state": ["The learned potential PET-MAD, first guess at the structure, which DFT may not use (14 atoms): 12 s on 4 vCPUs (AMD EPYC).", "r²SCAN single point, 3 runs (14 atoms): from 21 s (36 k-points, spin-polarised) to 26 s (120 k-points, light settings) on 4 vCPUs, summing to 73 s.", "r²SCAN single point, 8 runs: from 11 s (14 atoms, 120 k-points, spin-polarised, light settings) to 24 s (28 atoms, 60 k-points, spin-polarised, light settings) on 16 vCPUs (AMD EPYC), summing to 2.4 min.", "r²SCAN relaxation, 2 runs (14 atoms, 4 steps): 14 s (135 k-points) and 21 s (288 k-points) on 16 vCPUs (AMD EPYC).", "r²SCAN single point with band energies (14 atoms, 144 k-points, bands at 218 k-points): 36 s on 16 vCPUs (AMD EPYC).", "Together these used 63 vCPU-minutes."]}}